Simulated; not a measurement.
{"formula": "Cs2LiAsS4", "space_group": "Cmc2_1", "property": "refractive index and optical absorption", "method": {"name": "r²SCAN+rVV10 by independent particles, moved to HSE06's gap, without excitons, local fields, phonons or spin–orbit coupling", "program": "dft", "known_error": "In our tests on 54 crystals with direct gaps over 1.2 eV, it missed the refractive index measured below the gap by 3% on average, while Abbe numbers were about a quarter too high, and absorption near the edge was often only half the measured."}, "notes": ["The onsets share the error of HSE06's gap. In our tests on 150 semiconductors to which it gave 1 to 4 eV, HSE06 missed the measured gap by 0.3 eV on average, and was up to about 1 eV too narrow in ionic ones.", "Coordinates of k are in the reciprocal axes of the conventional cell.", "The remaining notes are on the crystal's structure and ground state.", "The gap in r²SCAN+rVV10 is typically 20 to 30% too narrow, by our tests."], "caution": "The crystal's structure or ground state is in some doubt; see the notes after the results.", "values": {"refractive_index_at_long_wavelengths": 1.99, "electronic_permittivity": 3.97, "refractive_index_at_589_nm": 2.07, "refractive_index_at_589_nm_by_polarisation": {"along a": 2.12, "along b": 2.03, "along c": 2.06}, "birefringence_at_long_wavelengths": 0.054, "birefringence_at_589_nm": 0.085, "abbe_number": 16, "onset_of_direct_absorption_at_1_per_μm_eV": 3.05, "onset_above_band_gap_eV": 0.05, "onset_of_direct_absorption_at_10_per_μm_eV": 3.78, "direct_absorption_at_589_nm_per_μm": 0, "efficiency_of_an_ideal_solar_cell_0.5_μm_thick_by_direct_absorption_percent": 3.8}, "structure": {"cell": {"a": 7.073, "b": 13.682, "c": 9.748}, "sites": [["Cs", "4a", 0, 0.0645, 0], ["Cs", "4a", 0, 0.3808, 0.1349], ["Li", "4a", 0, 0.216, 0.4291], ["As", "4a", 0, 0.3214, 0.6997], ["S", "4a", 0, 0.1639, 0.672], ["S", "4a", 0, 0.384, 0.4942], ["S", "8b", 0.2504, 0.1268, 0.3053]], "relaxed_in": "r²SCAN+rVV10", "starting_structure": "a calculated one from the Open Quantum Materials Database"}, "ground_state": {"method": "r²SCAN+rVV10", "program": "dft", "energy_above_hull_meV_per_atom": 20, "magnetic_order": "none"}, "notes_on_the_results": {"notes": ["Every transition is moved up by 0.78 eV, which makes the least direct gap 3.04 eV, as in HSE06. The band gap in HSE06 is 2.99 eV, and without phonons nothing is absorbed between the two.", "The transition across r²SCAN+rVV10's least direct gap, at a point near k = (0, 0.5, 0), is weak: its Kane energy 2|p|²/m is 0.16 eV, as a mean over polarisations (0.47 along a, 0.00 along b and 0.00 along c). The first transition at that point whose mean Kane energy is 1 eV or more lies 0.74 eV higher.", "Some polarisation reaches 1 per μm at 3.04 eV, and at 3.67 eV all of them do, a spread of 0.64 eV. By axis, it is first reached at 3.04 eV along a, 3.67 eV along b and 3.61 eV along c.", "Up to 10 eV, the mean ε₂, smoothed by 0.1 eV, has peaks of 1.4 at 4.0 eV, 7.2 at 7.6 eV and 5.4 at 9.1 eV.", "Sunlight (AM1.5G) offers 1.9 mA/cm² above the band gap of 2.99 eV, of which a film 500 nm thick on a mirror, with no reflection at its front, absorbs 1.5. With only the radiative loss of a perfect absorber with that gap, a film's efficiency would be 3.8%.", "The remaining notes are on the crystal's structure and ground state.", "The crystal lies 20 meV per atom above another structure of this formula, one from our own calculations in space group Fddd."]}, "run_times": {"this_property": ["HSE06 single point with band energies (16 atoms, 32 k-points, bands at 1 k-point): 54 s on 32 vCPUs (Intel Xeon).", "r²SCAN+rVV10 single point with independent-particle optics (16 atoms, 45 k-points, 143 bands, k·p interpolation between the k-points): 2.0 min on 4 vCPUs (Intel Xeon).", "r²SCAN+rVV10 single point with independent-particle optics (16 atoms, 45 k-points, 1 k-point for the optics, 30 empty bands): 56 s on 4 vCPUs (Intel Xeon).", "Together these used 40 vCPU-minutes."]}}